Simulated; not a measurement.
{"formula": "La2AuZn4Al3", "space_group": "P-4m2", "property": "optical response and colour of a metal", "method": {"name": "r²SCAN", "program": "dft", "known_error": "In our tests on 21 metals, its reflectance near 633 nm missed the measured one by 4 percentage points in the median, but by 19 to 28 in copper, TiN and AuAl₂, and in an earlier test by 38 in VN."}, "notes": ["The spectrum is that of independent particles, without local fields or spin–orbit coupling. The free electrons' damping isn't calculated, but taken as 0.1 eV. The transitions between bands are smeared by 0.1 eV, and their lifetimes, which would smooth peaks and dips, are left out.", "A reflectance is a flat surface's at normal incidence, and the colour is that of its mirror reflection in daylight. They and ε are means over polarisations. The film is free-standing and has that mean ε, and the sunlight is AM1.5G. The sphere is far smaller than the wavelength, and a value for a range is a mean over photon energy.", "r²SCAN misplaces the f levels of La, so the transitions from or to them are unreliable.", "The lowest plasmon is taken as the first energy at which ε₁ rises through zero with an ε₂ under 2, or under 5 if that zero is sharp. The strongest peak of energy loss can lie far higher. Over 8 eV ε₁ often grazes zero, so the plasmon can be many eV wide, and another zero could have counted. Its energy hasn't been tested against measurement."], "structure": {"cell": {"a": 4.342, "c": 10.658}, "sites": [["La", "2g", 0, 0.5, 0.2536], ["Au", "1a", 0, 0, 0], ["Zn", "1c", 0.5, 0.5, 0.5], ["Zn", "1d", 0, 0, 0.5], ["Zn", "2g", 0, 0.5, 0.8643], ["Al", "1b", 0.5, 0.5, 0], ["Al", "2g", 0, 0.5, 0.6292]], "relaxed_in": "r²SCAN", "starting_structure": "a calculated one from the Alexandria database"}, "values": {"unscreened_plasma_energy_of_free_electrons_eV": 4.6, "least_unscreened_plasma_energy_over_polarisations_eV": 4.25, "polarisation_of_plasmon_and_onset": "across c", "lowest_plasmon_eV": 12.92, "interband_onset_eV": null, "reflectance_percent": {"450 nm": 54, "550 nm": 56, "633 nm": 57, "650 nm": 57}, "permittivity_at_633_nm": {"ε1": -3.2, "ε2": 22}, "interband_ε2": {"0.5 eV": 67, "0.75 eV": 36, "1 eV": 25, "1.25 eV": 24, "1.5 eV": 23, "2 eV": 21, "3 eV": 12, "5 eV": 8.5}, "plasmonic_quality_−ε1/ε2_at_633_nm": 0.14, "colour_CIELAB": {"L*": 80, "a*": -1, "b*": 2, "C*": 2}, "sunlight_absorbed_by_an_opaque_piece_percent": 40, "daylight_through_a_10_nm_film_percent": 23, "width_of_hyperbolic_range_eV": 0.0, "absorption_of_a_small_sphere_in_water_um2_per_um3": {"400 to 700 nm": 17, "700 to 1350 nm": 5.9}, "mean_interband_ε2_from_800_to_2500_nm": 31}, "ground_state": {"method": "r²SCAN", "program": "dft", "energy_above_hull_meV_per_atom": 63, "magnetic_order": "none"}, "notes_on_the_results": {"notes": ["The free electrons' plasma energy is 4.60 eV (4.8 across c and 4.3 along c). The plasmon is given for light polarised across c, where the crystal conducts best. That polarisation's ε₁ first rises through zero at 1.19 eV, but with an ε₂ of 27 that is too damped to count as a plasmon. The lowest zero that is sharp, or has little loss, is the plasmon at 12.92 eV.", "For light polarised across c, the ε₂ of the transitions between bands is already over 1 at 0.3 eV, the lowest energy that is looked at, so no onset is given. A clear window, in which it stays under 1 just above the plasmon, is looked for only where the plasmon lies under 5 eV.", "At 633 nm, by axis, ε is −4.3 + 26i across c and −0.82 + 14i along c. Depending on the polarisation, it reflects 61% across c and 49% along c, a contrast of 12 points.", "The absorption of a small sphere of it in water has no strong, clear peak between 0.5 and 5 eV, but rises to 62 μm² per μm³ by 5 eV. The sphere's plasmon needs ε₁ near −3.5 and a small ε₂.", "From 2.74 eV to 3.10 eV, ε₁ is negative for one polarisation and positive for another, and that is the widest of several such stretches. But to count as hyperbolic it has to be larger in size than ε₂ in both, and no such range is 0.05 eV wide. Within that stretch it comes nearest at 2.96 eV, where ε is −4.6 + 11i across c and 0.60 + 12i along c."]}, "run_times": {"this_property": ["r²SCAN single point with independent-particle optics (10 atoms, 294 k-points, 147-point k-mesh for the optics, 133 bands, k·p interpolation between the k-points): 81 s on 4 vCPUs (AMD EPYC)."]}}